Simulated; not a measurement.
{"formula": "SrN2", "space_group": "I4/mmm", "property": "thermal expansion", "method": {"name": "the quasi-harmonic approximation to first order (Grüneisen's relation), by finite displacements in r²SCAN", "program": "The DFT code for the forces and stresses, with our own scripts for the phonons and their sums", "known_error": "In our test of r²SCAN on 24 metals, mostly elements, the mean coefficient near 300 K was typically 10% from the measured one, and nine in ten were within 27%, while along an axis r²SCAN and PBEsol differed by up to 7 × 10⁻⁶/K in seven metals, and by 17 in a layered one."}, "notes": ["The phonons are frozen waves at 5 special wavevectors, in supercells of up to 24 atoms, with the crystal pulled and pushed by up to 0.8%.", "The modes and the stiffness are kept as at 0 K, so above 300 K a real crystal's coefficient usually rises further than these do.", "The full quasi-harmonic approximation, which lets the crystal soften as it swells, is no surer than the first order. Here the full approximation takes each frequency as a straight line in the strain. In our test on seven cubic crystals, a fifth to a third of its rise over the first-order value came from that simplification.", "In our test, a finer set of wavevectors typically moved the Grüneisen parameter of a group of modes by under 0.1, but by up to 0.4, and its mean frequency by up to 6%.", "The listed modes are at the volume of 0 K, and their Grüneisen parameters are for pressure from all sides. A single mode's is less sure than a group's, above all at a low frequency.", "In a metal the axes are much less sure than their mean.", "Left out are defects, melting and other changes of phase, and any anharmonicity beyond the modes' shift with strain.", "The spins are held in their order of 0 K at every temperature, so the change of volume as that order is lost, as in Invar, is left out too, as is their heat capacity.", "Heat's excitation of an ion's low-lying d or f levels isn't calculated, so where such levels are unequally filled the axes can be far off.", "In our test of r²SCAN on magnetic metals, the mean coefficient was 1% too high for Fe, 18% too high for Co, 19% too low for Ni (against values from memory), and 2.4 times the measured one for Cr, which is near its Néel point.", "A mean coefficient is over the directions, and at one temperature unless a range is named. The bulk moduli are Reuss's bound. Those at 0 and 300 K are the static lattice's at those temperatures' volumes, so they have only the softening that comes from swelling. The modes are grouped by frequency, and their Grüneisen parameters are weighted by heat capacity. Those, the thermal pressures and any compliances are at the volume of 0 K with zero-point motion, and the mean coefficient is the thermal pressure over three times the modulus there.", "Wavevectors q are in the reciprocal axes of the conventional cell.", "The remaining notes are on the crystal's structure and ground state.", "The measured crystal that matches it was made under high pressure, and may be only metastable at normal pressure.", "r²SCAN makes azides too stable beside N₂. So an azide can seem stable though the real one would release energy by giving off N₂."], "caution": "Some of these results are doubtful; see the notes after them.", "structure": {"cell": {"a": 3.832, "c": 6.302}, "sites": [["Sr", "2a", 0, 0, 0], ["N", "4e", 0, 0, 0.4001]], "relaxed_in": "r²SCAN", "starting_structure": "a measured one from the Crystallography Open Database"}, "values": {"mean_linear_expansion_at_300_K_1e-6_per_K": 17.9, "expansion_by_axis_at_300_K_1e-6_per_K": {"a": 22, "b": 22, "c": 9.5}, "thermal_pressure_by_axis_at_300_K_MPa_per_K": {"a": 3.8, "b": 3.8, "c": 3.3}, "compliances_at_0_K_per_TPa": {"S11 + S12": 6.17, "S13": -0.42, "S33": 3.8}, "mean_linear_expansion_by_temperature_1e-6_per_K": {"100 K": 9.8, "200 K": 16.0, "300 K": 17.9, "400 K": 18.6, "500 K": 19.0, "700 K": 19.2, "1000 K": null, "1300 K": null}, "mean_linear_expansion_from_300_to_1000_K_1e-6_per_K": null, "fully_quasi_harmonic_expansion_at_300_K_1e-6_per_K": 19.8, "electrons_part_of_expansion_1e-6_per_K": -0.2, "mean_gruneisen_parameter_at_300_K": 1.71, "mean_frequency_by_third_of_the_modes_cm-1": {"lowest": 113, "middle": 250, "highest": 676}, "gruneisen_parameter_by_third_of_the_modes": {"lowest": 1.6, "middle": 2.0, "highest": 1.5}, "part_of_mean_expansion_by_third_of_the_modes_1e-6_per_K": {"lowest": 6.8, "middle": 7.7, "highest": 3.6}, "thermal_pressure_at_300_K_MPa_per_K": 3.7, "zero_point_swelling_percent_of_volume": 0.99, "volume_at_300_K_Å3_per_atom": 15.74, "density_at_300_K_g_per_cm3": 4.07, "static_bulk_modulus_GPa": 72, "bulk_modulus_at_0_K_GPa": 69, "bulk_modulus_at_300_K_GPa": 66, "heat_capacity_at_constant_pressure_at_300_K_J_per_K_mol_atoms": 20.9, "specific_heat_at_300_K_J_per_g_K": 0.541, "electrons_part_of_heat_capacity_J_per_K_mol_atoms": 0.1, "calculated_wavevectors": [{"at": "q = (1/4, 0, 0)", "percent_of_zone": 12.5, "modes_as_cm-1_and_gruneisen_parameter": [[45, 0.8], [71, 3.0], [100, 1.7], [226, 2.42], [265, 1.48], [271, 1.72], [275, 1.98], [306, 1.66], [1456, 0.21]]}, {"at": "q = (1/4, 0, 1/2)", "percent_of_zone": 25.0, "modes_as_cm-1_and_gruneisen_parameter": [[82, 2.6], [104, 1.8], [152, 1.6], [222, 2.42], [243, 2.08], [275, 2.0], [300, 1.68], [310, 1.2], [1411, 0.2]]}, {"at": "q = (1/4, 0, 1)", "percent_of_zone": 12.5, "modes_as_cm-1_and_gruneisen_parameter": [[106, 2.0], [121, 1.4], [128, 1.1], [236, 2.05], [243, 1.74], [266, 1.76], [268, 2.21], [307, 1.73], [1355, 0.13]]}, {"at": "q = (1/2, 1/4, 1/2)", "percent_of_zone": 25.0, "modes_as_cm-1_and_gruneisen_parameter": [[113, 1.9], [126, 1.2], [152, 1.5], [232, 2.31], [244, 2.17], [308, 1.27], [318, 1.61], [335, 1.44], [1385, 0.17]]}, {"at": "q = (1/2, 1/4, 0)", "percent_of_zone": 25.0, "modes_as_cm-1_and_gruneisen_parameter": [[87, 0.9], [112, 1.4], [139, 1.6], [232, 2.34], [255, 1.77], [274, 1.45], [313, 1.67], [335, 1.49], [1385, 0.14]]}]}, "measured": ["The measured bulk modulus is 78 GPa, at 298 K, by x-ray diffraction under pressure, on a powder (Schneider, thesis, 2013)."], "ground_state": {"method": "r²SCAN", "program": "dft", "energy_above_hull_meV_per_atom": 0, "magnetic_order": "antiferromagnetic"}, "notes_on_the_results": {"notes": ["The wavevectors were chosen by the learned potential PET-OMat, which gives 18.5 × 10⁻⁶/K for the mean coefficient at 300 K, on a structure that the potential relaxed and DFT didn't. In our tests such a set typically missed a denser one's mean coefficient by 1%, and one time in ten by 4%, and an axis by three times as much.", "By 1000 K its length along an axis has changed by over 1.7%, beyond which this first-order theory isn't trusted. At face value, and if the crystal stays solid, its mean coefficients in 10⁻⁶/K are 19.3 at 1000 K, 19.2 at 1300 K and an average of 19.0 from 300 to 1000 K, none of which is counted as a result.", "No mode at these wavevectors has a negative Grüneisen parameter.", "In DFT the crystal has no imaginary mode at the wavevectors that were calculated for these numbers, near the volume that zero-point motion gives it. The electrons are smeared by 0.25 eV, which can hide an instability that comes from states near the Fermi level. The crystal is stable throughout the zone in the learned potential PET-OMat, on a structure that the potential relaxed and DFT didn't.", "A separate calculation of its harmonic spectrum, by frozen waves, found no imaginary mode at its own wavevectors.", "The remaining notes are on the crystal's structure and ground state.", "Only some starts reach its moments, and DFT often gives such a metal moments that the real one lacks, so this one's may not be real.", "The ground state's bands, in r²SCAN, touch or overlap only slightly, and that functional can close a real gap."]}, "run_times": {"this_property": ["The learned potential PET-OMat, relaxation, and quasi-harmonic phonons in supercells (3-atom unit cell): 48 s on 4 vCPUs (Intel Xeon).", "r²SCAN single point, 12 runs (6 atoms, 1,452 k-points, spin-polarised): 14 to 26 s each on 4 vCPUs, summing to 4.0 min.", "r²SCAN single point, 52 runs (24 atoms, spin-polarised): from 18 s (84 k-points) to 41 s (100 k-points) on 16 vCPUs (AMD EPYC), summing to 27 min.", "Together these used 7.4 vCPU-hours."]}}